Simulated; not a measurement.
{"formula": "TiTeSe4", "space_group": "Imma", "property": "spin–orbit splittings at the band edges", "method": {"name": "r²SCAN with spin–orbit coupling", "program": "dft", "known_error": "In our tests on 11 semiconductors with no atom heavier than tellurium, r²SCAN's split-off energies were typically 5% under the measured ones (in Carrier and Wei, arXiv:cond-mat/0403409), while its gaps are usually too narrow, and its spin splittings have had only one test against measurement (Sakano et al., arXiv:1205.3005)."}, "notes": ["The bands, and so the gap, were made self-consistent with spin–orbit coupling, with no atom moved.", "The crystal has an inversion, which with time reversal keeps every level twofold, so no band's spins are split.", "Coordinates of k are in the reciprocal axes of the conventional cell."], "caution": "The crystal's structure or ground state is in some doubt; see the notes after the results.", "values": {"r²SCAN_gap_without_the_coupling_eV": 0.17, "r²SCAN_gap_with_the_coupling_eV": 0.16, "valence_top_at": "zone-boundary point k = (0, 0, 1)", "conduction_bottom_at": "Γ", "valence_spin_splitting_meV": 0, "valence_spin_splitting_coefficient_α_eV_Å": 0, "conduction_spin_splitting_meV": 0, "conduction_spin_splitting_coefficient_α_eV_Å": 0}, "structure": {"cell": {"a": 7.315, "b": 7.739, "c": 10.918}, "sites": [["Ti", "4c", 0.25, 0.25, 0.25], ["Te", "4a", 0, 0, 0], ["Se", "8h", 0, 0.0144, 0.2514], ["Se", "8i", 0.2292, 0.25, 0.4861]], "relaxed_in": "r²SCAN+rVV10", "starting_structure": "a calculated one from the Alexandria database"}, "ground_state": {"method": "r²SCAN+rVV10", "program": "dft", "energy_above_hull_meV_per_atom": 25, "magnetic_order": "none"}, "notes_on_the_results": {"notes": ["Without the coupling, neither edge is a threefold level that lies clear of the other bands, so no split-off energy is given.", "The remaining notes are on the crystal's structure and ground state.", "In r²SCAN+rVV10, a gap as narrow as this crystal's is often half the real one, or less."]}, "run_times": {"this_property": ["r²SCAN single point, 2 runs (12 atoms): 15 s (45 k-points) and 22 s (5×5×5 k-mesh) on 4 vCPUs (AMD EPYC).", "r²SCAN single point with band energies (12 atoms, 72 k-points, bands at 73 k-points): 12 s on 16 vCPUs (AMD EPYC).", "r²SCAN single point with band energies, 2 runs (12 atoms, 72 k-points): 17 s (bands at 4 k-points) and 19 s (bands at 8 k-points) on 4 vCPUs (AMD EPYC).", "r²SCAN+SOC single point with band energies (12 atoms, 48 k-points, with a search for the band edges over many further k-points): 24 s on 16 vCPUs (AMD EPYC).", "Together these used 14 vCPU-minutes."]}}